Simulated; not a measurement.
{"formula": "CaCr2O7", "space_group": "P2_1", "property": "dielectric response", "method": {"name": "r²SCAN perturbation theory, at 0 K", "program": "dft", "known_error": "In our tests against measurements, in r²SCAN, electronic permittivities under 5, in transition metals' compounds, were typically 10% off (4 crystals), and static ones under 20 were 4% off (85, mostly measured at room temperature)."}, "notes": ["The indices and the reflectance, at normal incidence, hold well below the gap and above the vibrations, and the polarisability is by Clausius and Mossotti's relation. A single permittivity is a mean over directions, and the single index and the reflectance follow from the mean electronic permittivity. The principal indices are listed lowest first, and the birefringence is their spread.", "Tensors have x along a and y in the plane of a and b, and a Born tensor is that of the atom at its site's listed position, with a row for each direction of the field. An element's sites are numbered in the structure's order.", "The listed frequencies are harmonic, at Γ and transverse, with each degenerate set given once. Stability away from Γ wasn't calculated.", "The static permittivity is for a cell that keeps its shape, so it leaves out any part from a piezoelectric strain.", "The remaining notes are on the crystal's structure and ground state.", "In a chromate or an alkali metal's vanadate, the gap in r²SCAN can be too wide, as four were by 15 to 23% in our tests."], "structure": {"cell": {"a": 6.745, "b": 7.249, "c": 7.215, "beta": 104.95}, "sites": [["Ca", "2a", 0.1295, 0, 0.0324], ["Cr", "2a", 0.2485, 0.9132, 0.571], ["Cr", "2a", 0.3527, 0.4981, 0.0871], ["O", "2a", 0.1093, 0.9855, 0.7079], ["O", "2a", 0.1745, -0.0011, 0.357], ["O", "2a", 0.198, 0.3215, 0.0368], ["O", "2a", 0.2018, 0.6773, 0.0515], ["O", "2a", 0.2496, 0.6967, 0.5658], ["O", "2a", 0.494, 0.4908, 0.32], ["O", "2a", 0.4921, 0.0022, 0.0467]], "relaxed_in": "r²SCAN", "starting_structure": "a calculated one from the Alexandria database"}, "values": {"static_permittivity": 5.98, "electronic_permittivity": 2.92, "ionic_permittivity": 3.06, "refractive_index": 1.71, "principal_refractive_indices": [1.651, 1.668, 1.801], "birefringence": 0.15, "reflectance_below_the_gap": 0.068, "electronic_polarisability_Å3_per_formula_unit": 15.9, "static_permittivity_tensor": [[6.68, 0, 0.79], [0, 5.61, 0], [0.79, 0, 5.65]], "electronic_permittivity_tensor": [[2.96, 0, 0.22], [0, 2.73, 0], [0.22, 0, 3.07]], "born_charges_e": [{"site": "Ca", "mean": 3.01, "tensor": [[3.2, -0.01, -0.19], [0, 2.65, -0.01], [-0.18, 0.04, 3.18]]}, {"site": "Cr1", "mean": 3.03, "tensor": [[2.99, 0.23, 0.21], [-0.03, 2.49, 0.06], [0.77, 0.26, 3.62]]}, {"site": "Cr2", "mean": 3.23, "tensor": [[3.43, 0.05, 1.06], [0.05, 2.92, -0.22], [0.43, 0, 3.35]]}, {"site": "O1", "mean": -1.26, "tensor": [[-1.56, 0.37, 0.92], [0.4, -0.59, -0.4], [0.74, -0.45, -1.64]]}, {"site": "O2", "mean": -1.51, "tensor": [[-0.6, -0.04, 0.03], [-0.01, -0.68, 0.62], [-0.06, 0.8, -3.24]]}, {"site": "O3", "mean": -1.54, "tensor": [[-1.77, -1.01, -0.39], [-1.1, -2.18, -0.33], [-0.47, -0.48, -0.69]]}, {"site": "O4", "mean": -1.51, "tensor": [[-1.7, 0.99, -0.32], [1.09, -2.16, 0.29], [-0.4, 0.41, -0.67]]}, {"site": "O5", "mean": -0.77, "tensor": [[-0.4, -0.1, -0.08], [0.05, -1.66, -0.02], [-0.12, -0.19, -0.27]]}, {"site": "O6", "mean": -1.63, "tensor": [[-1.84, 0.42, -1.89], [0.4, -0.36, 0.38], [-1.68, 0.46, -2.7]]}, {"site": "O7", "mean": -1.04, "tensor": [[-1.76, 0.02, 0.66], [0.09, -0.42, -0.13], [0.97, -0.03, -0.95]]}], "infrared_active_frequencies_cm-1": [30, 34, 45, 45, 57, 66, 73, 80, 88, 99, 101, 126, 139, 141, 144, 213, 215, 221, 222, 225, 235, 236, 242, 253, 256, 286, 287, 332, 333, 358, 363, 366, 377, 379, 385, 387, 389, 399, 403, 433, 448, 570, 573, 824, 830, 925, 947, 947, 964, 972, 977, 980, 992, 1002, 1016, 1054, 1068], "permittivity_that_each_adds": [0.03, 0.0, 0.02, 0.01, 0.25, 0.04, 0.03, 0.01, 0.01, 0.0, 0.2, 0.12, 0.11, 0.11, 0.0, 0.0, 0.61, 0.13, 0.01, 0.0, 0.0, 0.02, 0.22, 0.06, 0.02, 0.0, 0.34, 0.0, 0.01, 0.0, 0.0, 0.05, 0.0, 0.01, 0.0, 0.0, 0.01, 0.0, 0.0, 0.0, 0.02, 0.02, 0.0, 0.26, 0.0, 0.11, 0.02, 0.0, 0.0, 0.0, 0.01, 0.1, 0.0, 0.0, 0.04, 0.02, 0.0], "other_optical_frequencies_cm-1": [], "highest_polar_longitudinal_frequency_cm-1": 1077}, "ground_state": {"method": "r²SCAN", "program": "dft", "energy_above_hull_meV_per_atom": 41, "magnetic_order": "none"}, "notes_on_the_results": {"notes": ["Of the 3.06 that the ions add to the mean permittivity, 0.61 comes from the vibration at 215 cm⁻¹ (kinetic energy 51% Ca and 41% O), 0.34 from that at 287 cm⁻¹ (55% Ca, 32% O and 13% Cr) and 0.26 from that at 824 cm⁻¹ (75% O and 25% Cr). The lowest vibration that adds 0.1 or more is at 57 cm⁻¹ (59% O and 33% Cr), and adds 0.25. The polar vibrations' mean frequency, weighted by what each adds and taken over inverse squares, is 137 cm⁻¹. That leaves out those under 57 cm⁻¹, which together add only 0.07.", "The lowest optical vibration's kinetic energy is 85% O and 13% Cr, and the highest one's 71% O and 29% Cr."]}, "run_times": {"this_property": ["r²SCAN DFPT Γ-point phonons, permittivity and Born charges with their ground state (20 atoms, 40 k-points, further k-points of its own for the field's response): 44 s on 16 vCPUs (AMD EPYC)."]}}